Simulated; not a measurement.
{"formula": "NbCo7", "space_group": "Fm-3m", "property": "relaxed structure and formation energy", "method": {"name": "r²SCAN", "program": "dft", "known_error": "On magnetic metals in our tests, it missed measured formation enthalpies by 0.08 eV per atom and volumes by 2% on average. Its competing phases and elements may have used any of our builds. Put on one zero, their energies agreed within 0.13 meV per atom in nine of ten, but about one magnetic run in fifty ended in another state."}, "notes": ["A learned potential took the relaxation's first steps, and DFT finished it. No distortion of lower symmetry was looked for, except any that an order of spins or orbitals brings, so the crystal may be unstable against one.", "The hull is built from a list of measured and predicted phases of these elements, in the same method. Most of those were relaxed by a learned potential and then loosely by DFT, which in a few left the potential's cell as it was.", "In our tests the cohesive energies of 22 transition metals missed by 0.4 eV per atom on average, and a compound carries its elements' errors in proportion.", "The states at the Fermi level are averaged over about 0.1 eV.", "A label such as Co1 counts that element's sites, in the structure's order.", "The formation energy is relative to bcc Nb and ferromagnetic fcc Co (lower in r²SCAN than its usual form).", "Our list of phases has no other structure of this formula, so none was compared.", "r²SCAN puts the magnetic metals Cr, Fe and Co too low in energy beside many of their compounds, so one that has been made can seem unstable, most of all where that element is among its competing phases. In our tests, the formation energies of CoSb, Co₂P, Zr₂Co, HfCo₂, FeGe, FeSi and Cr₃Si lay about 0.1 to 0.2 eV per atom above measured ones, but those of Pt's alloys with Cr or Fe (CrPt₃, FePt, FePt₃ and Fe₃Pt) lay about as far below.", "r²SCAN can give a metal moments that are too large, or that the real one lacks, and can choose the wrong order."], "values": {"formation_energy_eV_per_atom": 0.092, "energy_above_hull_meV_per_atom": 124, "cohesive_energy_eV_per_atom": 4.85, "band_gap_eV": 0.0, "states_at_fermi_level_per_eV_per_atom": 0.73, "unenhanced_sommerfeld_coefficient_mJ_per_K2_per_mol_of_atoms": 1.72, "density_g_per_cm3": 9.1, "volume_Å3_per_atom": 11.53, "magnetic_order": "ferromagnetic", "kind_of_order_is_decided_in_this_method": true, "net_moment_μB_per_formula_unit": 9.64, "dimensions_of_bonding": 3, "is_polar": false, "nearest_neighbours_Å": {"Co–Co": 2.54, "Nb–Co": 2.54}, "neighbours": {"Nb": "12 Co at 2.54 Å [cuboctahedron]", "Co1": "12 Co at 2.54 Å [cuboctahedron]", "Co2": "2 Nb at 2.54 Å and 10 Co at 2.54 Å [cuboctahedron]"}, "lowest_mixture_of_other_formulas": [{"formula": "Co", "share_of_atoms": 0.75}, {"formula": "NbCo", "space_group": "Pm-3m", "share_of_atoms": 0.25, "formation_energy_eV_per_atom": -0.127, "structure_is_from": "the Materials Project"}], "energy_above_that_mixture_meV_per_atom": 124}, "structure": {"cell": {"a": 7.173}, "sites": [["Nb", "4a", 0, 0, 0], ["Co", "4b", 0.5, 0.5, 0.5], ["Co", "24d", 0, 0.25, 0.25]], "relaxed_in": "r²SCAN", "before_relaxation": {"source": "a guess, made by putting other elements into a known structure and scaling its cell", "space_group": "Fm-3m", "cell": {"a": 7.189}, "sites": [["Nb", "4a", 0, 0, 0], ["Co", "4b", 0.5, 0.5, 0.5], ["Co", "24d", 0, 0.25, 0.25]]}}, "run_times": {"relaxation_and_ground_state": ["The learned potential PET-OMat, first guess at the structure, which DFT may not use (8 atoms): 8 s on 4 vCPUs (AMD EPYC).", "r²SCAN single point, 2 runs (8 atoms, spin-polarised): 9 s (5×5×5 k-mesh) and 23 s (8×8×8 k-mesh, light settings) on 4 vCPUs (AMD EPYC).", "r²SCAN relaxation (8 atoms, 432 k-points, spin-polarised, 6 steps): 14 s on 4 vCPUs (AMD EPYC).", "r²SCAN relaxation, 3 runs (spin-polarised): from 8 s (8 atoms, 432 k-points, 2 steps) to 26 s (16 atoms, 242 k-points, 6 steps) on 16 vCPUs (AMD EPYC), summing to 54 s.", "r²SCAN single point, 10 runs: from 6 s (8 atoms, 8×8×8 k-mesh, light settings) to 54 s (16 atoms, 256 k-points, spin-polarised, light settings) on 4 vCPUs (AMD EPYC), summing to 3.2 min.", "r²SCAN single point, 3 runs (16 atoms, spin-polarised): from 9 s (256 k-points, light settings) to 23 s (500 k-points) on 16 vCPUs (AMD EPYC), summing to 48 s.", "r²SCAN single point with band energies (8 atoms, 1,024 k-points, bands at 96 k-points, spin-polarised): 23 s on 4 vCPUs (AMD EPYC).", "Together these used 45 vCPU-minutes."]}}